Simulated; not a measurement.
{"formula": "Ag2WSe4", "space_group": "I-42m", "property": "electronic permittivity and Born charges", "method": {"name": "HSE06 perturbation theory, with the ions held, on the structure from r²SCAN+rVV10", "program": "dft", "known_error": "In our tests of HSE06 on 19 crystals without moments, the electronic permittivity was typically 2% from the measured one, and at worst 35% too low."}, "notes": ["The indices and the reflectance, at normal incidence, hold well below the gap and above the vibrations, and the polarisability is by Clausius and Mossotti's relation. A single permittivity is a mean over directions, and the single index and the reflectance follow from the mean electronic permittivity. The principal indices are listed lowest first, and the birefringence is their spread.", "Tensors have x along a and y in the plane of a and b, and a Born tensor is that of the atom at its site's listed position, with a row for each direction of the field.", "The structure's stability wasn't tested in HSE06.", "The values leave out spin–orbit coupling.", "The remaining notes are on the crystal's structure and ground state.", "r²SCAN+rVV10 puts Cu's and Ag's filled d levels too high, so such a compound's gap is typically 0.6 to 1.1 eV too narrow, and can close."], "caution": "Some of these results are doubtful; see the notes after them.", "values": {"electronic_permittivity": 6.42, "refractive_index": 2.53, "principal_refractive_indices": [2.44, 2.579, 2.579], "birefringence": 0.139, "reflectance_below_the_gap": 0.188, "electronic_polarisability_Å3_per_formula_unit": 28.6, "electronic_permittivity_tensor": [[6.65, 0, 0], [0, 6.65, 0], [0, 0, 5.95]], "born_charges_e": [{"site": "Ag", "mean": 0.37, "tensor": [[0.41, 0, 0], [0, 0.29, 0], [0, 0, 0.4]]}, {"site": "W", "mean": 2.44, "tensor": [[2.58, 0, 0], [0, 2.58, 0], [0, 0, 2.16]]}, {"site": "Se", "mean": -0.79, "tensor": [[-0.82, -0.49, -0.92], [-0.49, -0.82, -0.92], [-0.61, -0.61, -0.74]]}]}, "structure": {"cell": {"a": 5.991, "c": 10.372}, "sites": [["Ag", "4c", 0, 0.5, 0], ["W", "2a", 0, 0, 0], ["Se", "8i", 0.218, 0.218, 0.1437]], "relaxed_in": "r²SCAN+rVV10", "starting_structure": "a calculated one, made by putting other elements into a structure from the Materials Project or the Crystallography Open Database and relaxing it with the learned potential PET-OMat"}, "ground_state": {"method": "r²SCAN+rVV10", "program": "dft", "energy_above_hull_meV_per_atom": 94, "magnetic_order": "none"}, "notes_on_the_results": {"notes": ["Where the gap without exact exchange is narrow or closed, as it is here, HSE06's electronic permittivity can be far off."]}, "run_times": {"this_property": ["HSE06 single point (7 atoms, 75 k-points): 22 s on 16 vCPUs (AMD EPYC).", "HSE06 DFPT permittivity and Born charges with their ground state (7 atoms, 75 k-points, further k-points of its own for the field's response): 44 s on 32 vCPUs (AMD EPYC).", "Together these used 29 vCPU-minutes."]}}